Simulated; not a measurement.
{"formula": "Mg4MnO5", "space_group": "C2/m", "property": "electronic permittivity and Born charges", "method": {"name": "HSE06 perturbation theory, with the ions held, on the structure from r²SCAN+U (U = 1.7 eV on Mn), in its magnetic order and averaged over that order's domains", "program": "dft", "known_error": "In our tests of HSE06 on 15 magnetic insulators, beside four in which it gave no value or didn't finish, the electronic permittivity was typically 6% from the measured one, and no crystal's mean error was much over 10%, except in two compounds of Eu, whose values were 20 and 51% too high."}, "notes": ["The indices and the reflectance, at normal incidence, hold well below the gap and above the vibrations, and the polarisability is by Clausius and Mossotti's relation. A single permittivity is a mean over directions, and the single index and the reflectance follow from the mean electronic permittivity. The principal indices are listed lowest first, and the birefringence is their spread.", "Tensors have x along a and y in the plane of a and b, and a Born tensor is that of the atom at its site's listed position, with a row for each direction of the field. An element's sites are numbered in the structure's order.", "The structure's stability wasn't tested in HSE06.", "The remaining notes are on the crystal's structure and ground state.", "In our tests on oxides of divalent Mn or Ni, the gap in r²SCAN with a U was mostly too narrow, by up to 1.8 eV.", "r²SCAN+U can choose the wrong magnetic order, or give one to a crystal that really has none."], "structure": {"cell": {"a": 10.002, "b": 3.003, "c": 7.392, "beta": 119.58}, "sites": [["Mg", "4i", 0.2003, 0, 0.7976], ["Mg", "4i", 0.401, 0, 0.5989], ["Mn", "2a", 0, 0, 0], ["O", "2c", 0, 0, 0.5], ["O", "4i", 0.2032, 0, 0.3067], ["O", "4i", 0.395, 0, 0.1066]], "relaxed_in": "r²SCAN+U (U = 1.7 eV on Mn)", "starting_structure": "a calculated one from the Alexandria database"}, "values": {"electronic_permittivity": 3.28, "refractive_index": 1.81, "principal_refractive_indices": [1.807, 1.809, 1.814], "birefringence": 0.006, "reflectance_below_the_gap": 0.083, "electronic_polarisability_Å3_per_formula_unit": 9.94, "electronic_permittivity_tensor": [[3.27, 0, 0], [0, 3.29, 0], [0, 0, 3.27]], "born_charges_e": [{"site": "Mg1", "mean": 2.05, "tensor": [[2.16, 0, 0.02], [0, 2.01, 0], [0.02, 0, 1.97]]}, {"site": "Mg2", "mean": 2.05, "tensor": [[1.97, 0, -0.04], [0, 2.01, 0], [-0.03, 0, 2.16]]}, {"site": "Mn", "mean": 2.23, "tensor": [[2.21, 0, 0.01], [0, 2.3, 0], [0, 0, 2.18]]}, {"site": "O1", "mean": -2.05, "tensor": [[-2.03, 0, 0.08], [0, -2.01, 0], [-0.04, 0, -2.12]]}, {"site": "O2", "mean": -2.07, "tensor": [[-2.01, 0, -0.13], [0, -1.96, 0], [-0.11, 0, -2.25]]}, {"site": "O3", "mean": -2.11, "tensor": [[-2.2, 0, 0.11], [0, -2.22, 0], [0.14, 0, -1.91]]}]}, "ground_state": {"method": "r²SCAN+U", "program": "dft", "energy_above_hull_meV_per_atom": 16, "magnetic_order": "antiferromagnetic"}, "run_times": {"this_property": ["HSE06 single point (20 atoms, 18 k-points, spin-polarised): 21 s on 16 vCPUs (AMD EPYC).", "HSE06 DFPT permittivity and Born charges with their ground state (20 atoms, 18 k-points, further k-points of its own for the field's response, spin-polarised): 5.1 min on 16 vCPUs (AMD EPYC).", "Together these used 87 vCPU-minutes."]}}